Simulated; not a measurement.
{"formula": "FrGdSe4", "space_group": "P4/nbm", "property": "electric field gradients and quadrupole couplings", "method": {"name": "r²SCAN+rVV10", "program": "dft", "known_error": "In our tests on 74 crystals, none a known magnet or with a U, 83 quadrupole couplings lay typically 10% from the measured ones, but small ones can be far off, and in four salts with nearly degenerate d orbitals Fe's Mössbauer splittings were mostly 1.6 to 3 times too large."}, "notes": ["The gradients are for atoms at rest. Vzz is the tensor's principal value of largest size. A coupling is the size of eQVzz/h, for the isotope's tabulated quadrupole moment Q (Stone, IAEA, INDC(NDS)-0833, 2021).", "Spin–orbit coupling is left out, which can move the gradients at and beside Gd. In our tests it moved some heavy elements' by next to nothing, and Bi's in Bi₂Se₃ by over half.", "The gradient at Gd is less sure than the known error says: in our tests on three metals, Gd's was 0.4 to 1.6 times the measured one.", "We haven't compared a gradient at Fr with measurement, so the known error doesn't cover it.", "The gradients are those of the magnetic state, whose order, uneven filling of the orbitals or slight distortion can give a site a gradient or an asymmetry that the structure's symmetry forbids. Where it makes a site's atoms differ, the largest is given. An NQR line leaves out the hyperfine field of that order, which would split it.", "The remaining notes are on the crystal's structure and ground state.", "Nearly all the compounds of Fr from which the hull is built are copies of like elements' compounds, so a missing competing phase is likelier than usual.", "r²SCAN+rVV10 can choose the wrong magnetic order, or give one to a crystal that really has none."], "caution": "The crystal's structure or ground state is in some doubt; see the notes after the results.", "values": {"sites": {"Fr": {"Vzz_1e21_V_per_m2": -27.0, "asymmetry": 0.0}, "Gd": {"Vzz_1e21_V_per_m2": 3.41, "asymmetry": 0.0, "Vzz_axis": "along c", "isotope": "155Gd", "quadrupole_coupling_size_MHz": 105, "highest_NQR_line_MHz": 52.3}, "Se": {"Vzz_1e21_V_per_m2": 54.7, "asymmetry": 0.09}}}, "structure": {"origin_choice": 2, "cell": {"a": 6.307, "c": 9.097}, "sites": [["Fr", "2a", 0.25, 0.25, 0], ["Gd", "2b", 0.25, 0.25, 0.5], ["Se", "8m", 0.1155, 0.8845, 0.3111]], "relaxed_in": "r²SCAN+rVV10", "starting_structure": "a guess, made by putting other elements into another crystal's structure, with its cell estimated from like compounds, by learned potentials and a fit to DFT's volumes"}, "ground_state": {"method": "r²SCAN+rVV10", "program": "dft", "energy_above_hull_meV_per_atom": 0, "magnetic_order": "antiferromagnetic"}, "notes_on_the_results": {"notes": ["The remaining notes are on the crystal's structure and ground state.", "At its size, the gap in r²SCAN+rVV10 is typically 20 to 40% too narrow, by our tests, and can be under half the real one."]}, "run_times": {"this_property": ["r²SCAN+rVV10 single point with electric field gradients (12 atoms, 100 k-points, spin-polarised): 8.0 min on 4 vCPUs (Intel Xeon)."]}}